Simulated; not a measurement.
{"formula": "CaBiRhO6", "space_group": "P-31c", "property": "altermagnetism and spin splitting", "method": {"name": "r²SCAN", "program": "dft", "known_error": "Its classing of a given order agreed with a second analysis for all 137 antiferromagnets in our tests, so it is as sure as the calculated order and structure."}, "notes": ["These values belong to the calculated collinear order, which may well not be the real one, and another order would have others.", "The values leave out spin–orbit coupling.", "The remaining notes are on the crystal's structure and ground state.", "Without a U, r²SCAN can turn an insulating oxide or halide with moments into a metal.", "The magnetic orders were compared without spin–orbit coupling, which is strong on Rh, and can change which is lowest.", "r²SCAN can give a metal moments that are too large, or that the real one lacks, and can choose the wrong order."], "caution": "The crystal's structure or ground state is in some doubt; see the notes after the results.", "values": {"is_altermagnet": false, "largest_spin_moment_within_a_sphere_μB": 0.87}, "structure": {"cell": {"a": 5.371, "c": 9.822}, "sites": [["Ca", "2b", 0, 0, 0], ["Bi", "2c", "1/3", "2/3", 0.25], ["Rh", "2d", "2/3", "1/3", 0.25], ["O", "12i", 0.0262, 0.3743, 0.6391]], "relaxed_in": "r²SCAN", "starting_structure": "a calculated one from the Alexandria database"}, "ground_state": {"method": "r²SCAN", "program": "dft", "energy_above_hull_meV_per_atom": 73, "magnetic_order": "antiferromagnetic", "kind_of_order_is_decided_in_this_method": false}, "notes_on_the_results": {"notes": ["In the calculated order, spins are parallel out to 5.37 Å, and opposed in all of the Rh–Rh pairs at 5.81 Å and in all at 7.91 Å. The real crystal's pattern can be another.", "It isn't an altermagnet, since an inversion takes one spin's atoms to the other's, which makes the two spins' bands the same at every k-point. None of the orders that were searched is one.", "The remaining notes are on the crystal's structure and ground state.", "The magnetic order is undecided, since the lowest states are too close to rank with confidence.", "The Rh ions lie on a symmetry axis and, by a rough count from the net moment, may have their d level partly filled. Uniform strains that split it led to no clearly lower state, but no run started from a Jahn–Teller distortion that alternates from ion to ion. So r²SCAN could have missed a gap that needs such a distortion, or an order of the orbitals or charges."]}}